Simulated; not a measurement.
{"material": "amorphous Si₀.₈Y₀.₂O₁.₆₃N₀.₁₈ on GaN", "family": "amorphous insulators on GaN and silicon carbide", "design": {"channel": "GaN", "host": "Si", "guest": "Y", "share": 0.2, "nitrogen": 0.1}, "what": "one periodic stack of amorphous Si₀.₈Y₀.₂O₁.₆₃N₀.₁₈ and GaN(0001), with two interfaces", "formula": "Ga120Y9H18N129O81Si36", "method": "Quenched from the melt with the learned potential PET-MAD, and partly relaxed in r²SCAN with the channel's inner planes held. The barriers use this stack's line-up, HSE06 edges for the channel, and dielectric-dependent PBE0 edges for the vibrating glass. The channel is two mirrored halves, whose backs are capped with hydrogen and face each other across a gap.", "check_against_measurements": {"summary": "Barriers for holes were compared with 18 photoemission values from three groups, mostly of simple oxides on GaN. A change of insulator within one group's values was 0.63 eV off, against 1.03 eV for predicting no change, but among the metal oxides alone it was hardly better than predicting no change. Barriers for electrons failed the same check (1.6 eV off, no better than no change), and oxynitrides, the interface's own dipole and the other properties are unchecked.", "properties": {"barrier for holes": {"bar": "missed, with an error in a change of 0.63 eV, where 0.5 was allowed and predicting no change gives 1.03", "least_change_taken_as_resolved": "0.65 eV"}}, "failed": {"barrier for electrons": "an error in a change of 1.63 eV, against a bar of 0.50 and 1.60 for predicting no change"}}, "known_limit": "Against 12 measured cases on GaN and SiC, ten of this method's conduction edges were within about 0.8 eV, as often high as low. MgO's was about 3 eV too low, and that of an oxide of Al and Ti 1.5 eV too high. So a change in the barrier for electrons between insulators was no better than predicting none.", "caveats": ["By our own rule, a cell is partly crystallised if its cations' strongest Bragg peak is over half a perfect crystal's. Glassy ones have 0.15 to 0.4 of it, and some lie between.", "The hybrid's gaps of these glasses can miss those of real films by about 2 eV either way. Silica's is 9.9 eV against a measured 8.9 (Afanas'ev and Stesmans, 2000), and MgO's barriers on GaN are 2.3 eV for holes and 0.1 for electrons, against a measured 1.2 and 2.8 (Supardan and colleagues, 2019)."], "against_photoemission": "This very pair wasn't compared. In the check's SiO₂ on GaN, the barrier for holes is within 0.1 eV of the median of 2 series of measurements (whose values span 1.2 eV). Nitrogen moves the valence edge, and this design may miss by another amount.", "quench_ps": 13.8, "partly_crystallised": false, "strongest_bragg_peak_of_the_cations": 0.22, "barriers_ev": {"electrons": 2.658, "holes": 1.75}, "r2scan_gap_at_one_k_point_ev": 1.332, "largest_force_left_ev_angstrom": 0.131, "structure_from_learned_potential": {"lattice_angstrom": [[9.567, 5.524, 0.0], [-9.567, 5.524, 0.0], [0.0, 0.0, 48.333]], "sites_fractional": [["Ga", 0.0053, 0.4981, 0.5841], ["Ga", 0.1806, 0.8414, 0.5818], ["Ga", 0.0097, 0.0033, 0.58], ["Ga", 0.1746, 0.3311, 0.5811], ["Ga", 0.3442, 0.6615, 0.5804], ["Ga", 0.3422, 0.1685, 0.5801], ["Ga", 0.5102, 0.4984, 0.5776], ["Ga", 0.6677, 0.8258, 0.58], ["Ga", 0.5077, 0.9982, 0.579], ["Ga", 0.6787, 0.3304, 0.5828], ["Ga", 0.8403, 0.6726, 0.5824], ["Ga", 0.8403, 0.1628, 0.5804], ["N", 0.1742, 0.6675, 0.5704], ["N", 0.3407, 0.0003, 0.566], ["N", 0.1765, 0.1685, 0.5664], ["N", 0.3392, 0.4973, 0.5657], ["N", 0.5037, 0.8295, 0.5668], ["N", 0.5131, 0.3307, 0.5673], ["N", 0.6753, 0.6656, 0.5657], ["N", 0.8365, 0.9961, 0.5677], ["N", 0.6762, 0.1648, 0.5671], ["N", 0.8415, 0.5041, 0.5692], ["N", 0.0117, 0.8363, 0.5684], ["N", 0.0055, 0.3314, 0.5683], ["Ga", 0.1672, 0.6666, 0.5282], ["Ga", 0.3335, 0.9997, 0.5265], ["Ga", 0.1683, 0.1675, 0.5267], ["Ga", 0.3335, 0.4995, 0.5263], ["Ga", 0.5002, 0.8325, 0.5266], ["Ga", 0.502, 0.3322, 0.527], ["Ga", 0.6682, 0.6667, 0.5263], ["Ga", 0.8334, 0.9997, 0.527], ["Ga", 0.668, 0.1671, 0.5269], ["Ga", 0.8342, 0.5008, 0.5283], ["Ga", 0.0015, 0.8334, 0.5275], ["Ga", 0.0009, 0.3335, 0.5276], ["N", 0.0, 0.5, 0.5135], ["N", 0.1667, 0.8333, 0.5135], ["N", 0.0, 0.0, 0.5135], ["N", 0.1667, 0.3333, 0.5135], ["N", 0.3333, 0.6667, 0.5135], ["N", 0.3333, 0.1667, 0.5135], ["N", 0.5, 0.5, 0.5135], ["N", 0.6667, 0.8333, 0.5135], ["N", 0.5, 0.0, 0.5135], ["N", 0.6667, 0.3333, 0.5135], ["N", 0.8333, 0.6667, 0.5135], ["N", 0.8333, 0.1667, 0.5135], ["Ga", 0.0, 0.5, 0.473], ["Ga", 0.1667, 0.8333, 0.473], ["Ga", 0.0, 0.0, 0.473], ["Ga", 0.1667, 0.3333, 0.473], ["Ga", 0.3333, 0.6667, 0.473], ["Ga", 0.3333, 0.1667, 0.473], ["Ga", 0.5, 0.5, 0.473], ["Ga", 0.6667, 0.8333, 0.473], ["Ga", 0.5, 0.0, 0.473], ["Ga", 0.6667, 0.3333, 0.473], ["Ga", 0.8333, 0.6667, 0.473], ["Ga", 0.8333, 0.1667, 0.473], ["N", 0.1667, 0.6667, 0.4598], ["N", 0.3333, 1.0, 0.4598], ["N", 0.1667, 0.1667, 0.4598], ["N", 0.3333, 0.5, 0.4598], ["N", 0.5, 0.8333, 0.4598], ["N", 0.5, 0.3333, 0.4598], ["N", 0.6667, 0.6667, 0.4598], ["N", 0.8333, 1.0, 0.4598], ["N", 0.6667, 0.1667, 0.4598], ["N", 0.8333, 0.5, 0.4598], ["N", 0.0, 0.8333, 0.4598], ["N", 1.0, 0.3333, 0.4598], ["Ga", 0.1667, 0.6667, 0.4193], ["Ga", 0.3333, 1.0, 0.4193], ["Ga", 0.1667, 0.1667, 0.4193], ["Ga", 0.3333, 0.5, 0.4193], ["Ga", 0.5, 0.8333, 0.4193], ["Ga", 0.5, 0.3333, 0.4193], ["Ga", 0.6667, 0.6667, 0.4193], ["Ga", 0.8333, 1.0, 0.4193], ["Ga", 0.6667, 0.1667, 0.4193], ["Ga", 0.8333, 0.5, 0.4193], ["Ga", 0.0, 0.8333, 0.4193], ["Ga", 1.0, 0.3333, 0.4193], ["N", 0.0, 0.5, 0.4061], ["N", 0.1667, 0.8333, 0.4061], ["N", 0.0, 0.0, 0.4061], ["N", 0.1667, 0.3333, 0.4061], ["N", 0.3333, 0.6667, 0.4061], ["N", 0.3333, 0.1667, 0.4061], ["N", 0.5, 0.5, 0.4061], ["N", 0.6667, 0.8333, 0.4061], ["N", 0.5, 0.0, 0.4061], ["N", 0.6667, 0.3333, 0.4061], ["N", 0.8333, 0.6667, 0.4061], ["N", 0.8333, 0.1667, 0.4061], ["Ga", 0.0, 0.5, 0.3656], ["Ga", 0.1667, 0.8333, 0.3656], ["Ga", 0.0, 0.0, 0.3656], ["Ga", 0.1667, 0.3333, 0.3656], ["Ga", 0.3333, 0.6667, 0.3656], ["Ga", 0.3333, 0.1667, 0.3656], ["Ga", 0.5, 0.5, 0.3656], ["Ga", 0.6667, 0.8333, 0.3656], ["Ga", 0.5, 0.0, 0.3656], ["Ga", 0.6667, 0.3333, 0.3656], ["Ga", 0.8333, 0.6667, 0.3656], ["Ga", 0.8333, 0.1667, 0.3656], ["N", 0.1667, 0.6667, 0.3523], ["N", 0.3333, 1.0, 0.3523], ["N", 0.1667, 0.1667, 0.3523], ["N", 0.3333, 0.5, 0.3523], ["N", 0.5, 0.8333, 0.3523], ["N", 0.5, 0.3333, 0.3523], ["N", 0.6667, 0.6667, 0.3523], ["N", 0.8333, 1.0, 0.3523], ["N", 0.6667, 0.1667, 0.3523], ["N", 0.8333, 0.5, 0.3523], ["N", 0.0, 0.8333, 0.3523], ["N", 1.0, 0.3333, 0.3523], ["H", 0.3333, 1.0, 0.3312], ["H", 0.1667, 0.1667, 0.3312], ["H", 0.3333, 0.5, 0.3312], ["H", 0.5, 0.8333, 0.3312], ["H", 0.6667, 0.6667, 0.3312], ["H", 0.6667, 0.1667, 0.3312], ["H", 0.8333, 0.5, 0.3312], ["H", 0.0, 0.8333, 0.3312], ["H", 1.0, 0.3333, 0.3312], ["Ga", 0.9991, 0.5027, 0.003], ["Ga", 0.154, 0.8276, 0.0003], ["Ga", 0.993, 0.0025, 0.9986], ["Ga", 0.1579, 0.3295, 0.998], ["Ga", 0.3281, 0.6632, 0.0004], ["Ga", 0.3269, 0.1638, 0.0003], ["Ga", 0.4905, 0.4952, 1.0], ["Ga", 0.6583, 0.8332, 0.0035], ["Ga", 0.4974, 0.0, 0.002], ["Ga", 0.6637, 0.3358, 0.9998], ["Ga", 0.828, 0.6713, 0.0017], ["Ga", 0.8282, 0.1719, 0.0034], ["N", 0.1649, 0.668, 0.014], ["N", 0.3255, 0.9947, 0.012], ["N", 0.1585, 0.1623, 0.0134], ["N", 0.326, 0.4961, 0.0132], ["N", 0.4923, 0.8306, 0.0145], ["N", 0.4976, 0.332, 0.0133], ["N", 0.6558, 0.6638, 0.014], ["N", 0.8276, 0.0021, 0.0134], ["N", 0.6611, 0.1709, 0.0147], ["N", 0.8302, 0.5042, 0.0133], ["N", 0.9928, 0.8384, 0.0137], ["N", 0.9991, 0.3364, 0.0145], ["Ga", 0.1673, 0.6673, 0.0542], ["Ga", 0.3319, 0.9995, 0.0534], ["Ga", 0.1652, 0.1661, 0.0534], ["Ga", 0.3322, 0.499, 0.0534], ["Ga", 0.4985, 0.8324, 0.0546], ["Ga", 0.5, 0.3333, 0.0536], ["Ga", 0.6645, 0.6653, 0.0543], ["Ga", 0.834, 0.0005, 0.0541], ["Ga", 0.666, 0.1678, 0.0546], ["Ga", 0.8325, 0.5002, 0.054], ["Ga", 0.9995, 0.8349, 0.0539], ["Ga", 0.0018, 0.3342, 0.0544], ["N", 0.0, 0.5, 0.067], ["N", 0.1667, 0.8333, 0.067], ["N", 0.0, 0.0, 0.067], ["N", 0.1667, 0.3333, 0.067], ["N", 0.3333, 0.6667, 0.067], ["N", 0.3333, 0.1667, 0.067], ["N", 0.5, 0.5, 0.067], ["N", 0.6667, 0.8333, 0.067], ["N", 0.5, 0.0, 0.067], ["N", 0.6667, 0.3333, 0.067], ["N", 0.8333, 0.6667, 0.067], ["N", 0.8333, 0.1667, 0.067], ["Ga", 0.0, 0.5, 0.1075], ["Ga", 0.1667, 0.8333, 0.1075], ["Ga", 0.0, 0.0, 0.1075], ["Ga", 0.1667, 0.3333, 0.1075], ["Ga", 0.3333, 0.6667, 0.1075], ["Ga", 0.3333, 0.1667, 0.1075], ["Ga", 0.5, 0.5, 0.1075], ["Ga", 0.6667, 0.8333, 0.1075], ["Ga", 0.5, 0.0, 0.1075], ["Ga", 0.6667, 0.3333, 0.1075], ["Ga", 0.8333, 0.6667, 0.1075], ["Ga", 0.8333, 0.1667, 0.1075], ["N", 0.1667, 0.6667, 0.1207], ["N", 0.3333, 1.0, 0.1207], ["N", 0.1667, 0.1667, 0.1207], ["N", 0.3333, 0.5, 0.1207], ["N", 0.5, 0.8333, 0.1207], ["N", 0.5, 0.3333, 0.1207], ["N", 0.6667, 0.6667, 0.1207], ["N", 0.8333, 1.0, 0.1207], ["N", 0.6667, 0.1667, 0.1207], ["N", 0.8333, 0.5, 0.1207], ["N", 0.0, 0.8333, 0.1207], ["N", 1.0, 0.3333, 0.1207], ["Ga", 0.1667, 0.6667, 0.1612], ["Ga", 0.3333, 1.0, 0.1612], ["Ga", 0.1667, 0.1667, 0.1612], ["Ga", 0.3333, 0.5, 0.1612], ["Ga", 0.5, 0.8333, 0.1612], ["Ga", 0.5, 0.3333, 0.1612], ["Ga", 0.6667, 0.6667, 0.1612], ["Ga", 0.8333, 1.0, 0.1612], ["Ga", 0.6667, 0.1667, 0.1612], ["Ga", 0.8333, 0.5, 0.1612], ["Ga", 0.0, 0.8333, 0.1612], ["Ga", 1.0, 0.3333, 0.1612], ["N", 0.0, 0.5, 0.1744], ["N", 0.1667, 0.8333, 0.1744], ["N", 0.0, 0.0, 0.1744], ["N", 0.1667, 0.3333, 0.1744], ["N", 0.3333, 0.6667, 0.1744], ["N", 0.3333, 0.1667, 0.1744], ["N", 0.5, 0.5, 0.1744], ["N", 0.6667, 0.8333, 0.1744], ["N", 0.5, 0.0, 0.1744], ["N", 0.6667, 0.3333, 0.1744], ["N", 0.8333, 0.6667, 0.1744], ["N", 0.8333, 0.1667, 0.1744], ["Ga", 0.0, 0.5, 0.2149], ["Ga", 0.1667, 0.8333, 0.2149], ["Ga", 0.0, 0.0, 0.2149], ["Ga", 0.1667, 0.3333, 0.2149], ["Ga", 0.3333, 0.6667, 0.2149], ["Ga", 0.3333, 0.1667, 0.2149], ["Ga", 0.5, 0.5, 0.2149], ["Ga", 0.6667, 0.8333, 0.2149], ["Ga", 0.5, 0.0, 0.2149], ["Ga", 0.6667, 0.3333, 0.2149], ["Ga", 0.8333, 0.6667, 0.2149], ["Ga", 0.8333, 0.1667, 0.2149], ["N", 0.1667, 0.6667, 0.2282], ["N", 0.3333, 1.0, 0.2282], ["N", 0.1667, 0.1667, 0.2282], ["N", 0.3333, 0.5, 0.2282], ["N", 0.5, 0.8333, 0.2282], ["N", 0.5, 0.3333, 0.2282], ["N", 0.6667, 0.6667, 0.2282], ["N", 0.8333, 1.0, 0.2282], ["N", 0.6667, 0.1667, 0.2282], ["N", 0.8333, 0.5, 0.2282], ["N", 0.0, 0.8333, 0.2282], ["N", 1.0, 0.3333, 0.2282], ["H", 0.3333, 1.0, 0.2493], ["H", 0.1667, 0.1667, 0.2493], ["H", 0.3333, 0.5, 0.2493], ["H", 0.5, 0.8333, 0.2493], ["H", 0.6667, 0.6667, 0.2493], ["H", 0.6667, 0.1667, 0.2493], ["H", 0.8333, 0.5, 0.2493], ["H", 0.0, 0.8333, 0.2493], ["H", 1.0, 0.3333, 0.2493], ["Si", 0.7997, 0.8283, 0.9492], ["Si", 0.9233, 0.3995, 0.6954], ["O", 0.986, 0.498, 0.9627], ["O", 0.2647, 0.7038, 0.6821], ["O", 0.8729, 0.0637, 0.7096], ["Y", 0.9641, 0.1885, 0.9307], ["Si", 0.3844, 0.0608, 0.8689], ["Si", 0.8396, 0.3482, 0.9504], ["O", 0.435, 0.7818, 0.7465], ["Si", 0.897, 0.5781, 0.8877], ["Si", 0.1509, 0.3659, 0.7326], ["O", 0.9053, 0.457, 0.8703], ["Si", 0.6776, 0.3111, 0.7931], ["Si", 0.8648, 0.3293, 0.6328], ["O", 0.0063, 0.5674, 0.6939], ["O", 0.7838, 0.2614, 0.8052], ["O", 0.3274, 0.3193, 0.9182], ["O", 0.8479, 0.7266, 0.6186], ["O", 0.7156, 0.1008, 0.7434], ["O", 0.904, 0.5903, 0.9235], ["O", 0.4482, 0.6618, 0.8357], ["Y", 0.193, 0.6663, 0.6401], ["Si", 0.8393, 0.6407, 0.8067], ["Si", 0.9348, 0.0746, 0.6384], ["Si", 0.2828, 0.7248, 0.7601], ["O", 0.3428, 0.6222, 0.6198], ["O", 0.3337, 0.1706, 0.6964], ["O", 0.8214, 0.3525, 0.7214], ["Si", 0.3175, 0.679, 0.9298], ["O", 0.5836, 0.8529, 0.8724], ["Y", 0.6589, 0.5309, 0.9298], ["O", 0.8907, 0.91, 0.8682], ["Y", 0.3238, 0.1139, 0.8002], ["N", 0.4648, 0.8318, 0.9209], ["O", 0.7393, 0.5496, 0.887], ["N", 0.5412, 0.0689, 0.8765], ["O", 0.7829, 0.6893, 0.965], ["O", 0.8819, 0.0944, 0.8347], ["Si", 0.3804, 0.0242, 0.629], ["O", 0.2914, 0.3885, 0.8694], ["Si", 0.0429, 0.6486, 0.9434], ["O", 0.286, 0.5353, 0.9141], ["O", 0.3888, 0.2123, 0.8699], ["O", 0.1201, 0.1163, 0.8595], ["O", 0.5534, 0.3551, 0.6695], ["Si", 0.5637, 0.7566, 0.7553], ["Si", 0.7463, 0.7658, 0.6359], ["O", 0.4022, 0.3313, 0.7427], ["O", 0.2706, 0.0713, 0.7474], ["Y", 0.9631, 0.2294, 0.7962], ["O", 0.5214, 0.5601, 0.8992], ["Si", 0.3112, 0.3116, 0.9517], ["N", 0.1461, 0.2139, 0.7209], ["O", 0.1686, 0.6269, 0.737], ["O", 0.6705, 0.6433, 0.6596], ["Si", 0.4499, 0.7452, 0.8072], ["O", 0.07, 0.7638, 0.9662], ["O", 0.2304, 0.8685, 0.6223], ["Y", 0.09, 0.5815, 0.8405], ["O", 0.4987, 0.9961, 0.6164], ["O", 0.3059, 0.4912, 0.7259], ["O", 0.3896, 0.4766, 0.6612], ["O", 0.4582, 0.8762, 0.8245], ["O", 0.6636, 0.8478, 0.9623], ["Si", 0.3567, 0.4543, 0.8993], ["O", 0.5361, 0.232, 0.8102], ["O", 0.934, 0.1662, 0.8853], ["O", 0.8688, 0.1746, 0.6241], ["N", 0.8993, 0.0294, 0.7681], ["Si", 0.5873, 0.9259, 0.9449], ["O", 0.2974, 0.6651, 0.7906], ["N", 0.1784, 0.6999, 0.922], ["O", 0.7933, 0.6784, 0.8359], ["Si", 0.1703, 0.9008, 0.7433], ["Y", 0.0437, 0.8751, 0.8426], ["O", 0.0251, 0.3734, 0.8321], ["O", 0.8765, 0.3258, 0.9202], ["O", 0.0017, 0.6815, 0.814], ["Si", 0.2802, 0.2515, 0.854], ["O", 0.2739, 0.9533, 0.8928], ["Si", 0.542, 0.4992, 0.6709], ["N", 0.1576, 0.3016, 0.96], ["Si", 0.9542, 0.0742, 0.8619], ["Si", 0.6788, 0.2191, 0.7327], ["O", 0.4651, 0.4576, 0.9616], ["Si", 0.3571, 0.4805, 0.628], ["Si", 0.198, 0.7827, 0.8903], ["O", 0.3582, 0.1467, 0.6169], ["O", 0.8546, 0.3196, 0.6673], ["Y", 0.8193, 0.2465, 0.854], ["O", 0.5456, 0.5248, 0.7044], ["O", 0.2941, 0.2654, 0.8213], ["O", 0.6417, 0.7899, 0.6166], ["O", 0.027, 0.0572, 0.6158], ["O", 0.7598, 0.773, 0.9185], ["O", 0.636, 0.2703, 0.7603], ["O", 0.6982, 0.0249, 0.9199], ["Si", 0.9519, 0.9135, 0.7762], ["O", 0.3294, 0.6676, 0.9628], ["O", 0.2454, 0.8489, 0.7664], ["Si", 0.4786, 0.1965, 0.6821], ["O", 0.0745, 0.9784, 0.8002], ["O", 0.8345, 0.7542, 0.7856], ["O", 0.3286, 0.1826, 0.9631], ["O", 0.5292, 0.5972, 0.7552], ["O", 0.8307, 0.9214, 0.6518], ["O", 0.0393, 0.3445, 0.7048], ["Si", 0.5665, 0.9574, 0.8956], ["Si", 0.8018, 0.0153, 0.7403], ["N", 0.0064, 0.4798, 0.6233], ["N", 0.0383, 0.7232, 0.8757], ["Y", 0.6915, 0.7114, 0.8706], ["O", 0.427, 0.0658, 0.6615], ["O", 0.2108, 0.3507, 0.6184], ["O", 0.9344, 0.9754, 0.959], ["O", 0.4943, 0.4883, 0.6148], ["O", 0.7228, 0.3061, 0.6188], ["O", 0.6904, 0.8506, 0.7356], ["O", 0.0873, 0.3605, 0.7617], ["O", 0.5461, 0.0076, 0.9661], ["O", 0.7504, 0.4819, 0.7959], ["O", 0.1717, 0.8367, 0.7136], ["O", 0.584, 0.7936, 0.7882], ["Si", 0.4368, 0.7887, 0.8537], ["O", 0.5662, 0.1772, 0.7079], ["Si", 0.1605, 0.6868, 0.7058], ["N", 0.285, 0.7287, 0.869], ["Si", 0.2868, 0.1945, 0.7259], ["Si", 0.4499, 0.4871, 0.7309], ["O", 0.0298, 0.1692, 0.6648], ["O", 0.2894, 0.9946, 0.8399], ["Si", 0.0191, 0.177, 0.6972], ["O", 0.017, 0.8713, 0.7494], ["O", 0.8436, 0.2184, 0.9663], ["O", 0.7072, 0.3653, 0.9604]]}, "structure_after_r2scan": {"lattice_angstrom": [[9.567, 5.524, 0.0], [-9.567, 5.524, 0.0], [0.0, 0.0, 48.333]], "sites_fractional": [["Ga", 0.0047, 0.4979, 0.5836], ["Ga", 0.18, 0.8411, 0.5814], ["Ga", 0.0087, 0.0034, 0.5796], ["Ga", 0.1737, 0.3308, 0.5807], ["Ga", 0.3428, 0.6612, 0.5802], ["Ga", 0.3412, 0.1679, 0.5796], ["Ga", 0.5091, 0.4982, 0.5774], ["Ga", 0.6669, 0.8259, 0.5797], ["Ga", 0.5072, 0.9987, 0.5788], ["Ga", 0.678, 0.3308, 0.5823], ["Ga", 0.839, 0.6726, 0.5821], ["Ga", 0.8395, 0.163, 0.5802], ["N", 0.1737, 0.6674, 0.57], ["N", 0.3403, 0.0001, 0.5658], ["N", 0.1757, 0.1683, 0.5662], ["N", 0.3385, 0.4975, 0.5656], ["N", 0.5028, 0.8296, 0.5668], ["N", 0.5122, 0.3307, 0.5672], ["N", 0.6742, 0.6656, 0.5656], ["N", 0.8356, 0.9962, 0.5675], ["N", 0.6756, 0.1649, 0.5669], ["N", 0.8408, 0.5044, 0.569], ["N", 0.0109, 0.8362, 0.5683], ["N", 0.005, 0.3312, 0.568], ["Ga", 0.1672, 0.6666, 0.528], ["Ga", 0.3335, 0.9998, 0.5264], ["Ga", 0.1683, 0.1676, 0.5266], ["Ga", 0.3334, 0.4995, 0.5262], ["Ga", 0.5001, 0.8326, 0.5267], ["Ga", 0.502, 0.3324, 0.527], ["Ga", 0.6681, 0.6668, 0.5263], ["Ga", 0.8332, 0.9997, 0.5269], ["Ga", 0.6679, 0.167, 0.5268], ["Ga", 0.8341, 0.501, 0.5282], ["Ga", 0.0014, 0.8334, 0.5275], ["Ga", 0.0008, 0.3334, 0.5275], ["N", 0.0, 0.5, 0.5135], ["N", 0.1667, 0.8333, 0.5135], ["N", 0.0, 0.0, 0.5135], ["N", 0.1667, 0.3333, 0.5135], ["N", 0.3333, 0.6667, 0.5135], ["N", 0.3333, 0.1667, 0.5135], ["N", 0.5, 0.5, 0.5135], ["N", 0.6667, 0.8333, 0.5135], ["N", 0.5, 0.0, 0.5135], ["N", 0.6667, 0.3333, 0.5135], ["N", 0.8333, 0.6667, 0.5135], ["N", 0.8333, 0.1667, 0.5135], ["Ga", 0.0, 0.5, 0.473], ["Ga", 0.1667, 0.8333, 0.473], ["Ga", 0.0, 0.0, 0.473], ["Ga", 0.1667, 0.3333, 0.473], ["Ga", 0.3333, 0.6667, 0.473], ["Ga", 0.3333, 0.1667, 0.473], ["Ga", 0.5, 0.5, 0.473], ["Ga", 0.6667, 0.8333, 0.473], ["Ga", 0.5, 0.0, 0.473], ["Ga", 0.6667, 0.3333, 0.473], ["Ga", 0.8333, 0.6667, 0.473], ["Ga", 0.8333, 0.1667, 0.473], ["N", 0.1667, 0.6667, 0.4598], ["N", 0.3333, 1.0, 0.4598], ["N", 0.1667, 0.1667, 0.4598], ["N", 0.3333, 0.5, 0.4598], ["N", 0.5, 0.8333, 0.4598], ["N", 0.5, 0.3333, 0.4598], ["N", 0.6667, 0.6667, 0.4598], ["N", 0.8333, 1.0, 0.4598], ["N", 0.6667, 0.1667, 0.4598], ["N", 0.8333, 0.5, 0.4598], ["N", 0.0, 0.8333, 0.4598], ["N", 1.0, 0.3333, 0.4598], ["Ga", 0.1667, 0.6667, 0.4193], ["Ga", 0.3333, 1.0, 0.4193], ["Ga", 0.1667, 0.1667, 0.4193], ["Ga", 0.3333, 0.5, 0.4193], ["Ga", 0.5, 0.8333, 0.4193], ["Ga", 0.5, 0.3333, 0.4193], ["Ga", 0.6667, 0.6667, 0.4193], ["Ga", 0.8333, 1.0, 0.4193], ["Ga", 0.6667, 0.1667, 0.4193], ["Ga", 0.8333, 0.5, 0.4193], ["Ga", 0.0, 0.8333, 0.4193], ["Ga", 1.0, 0.3333, 0.4193], ["N", 0.0, 0.5, 0.4061], ["N", 0.1667, 0.8333, 0.4061], ["N", 0.0, 0.0, 0.4061], ["N", 0.1667, 0.3333, 0.4061], ["N", 0.3333, 0.6667, 0.4061], ["N", 0.3333, 0.1667, 0.4061], ["N", 0.5, 0.5, 0.4061], ["N", 0.6667, 0.8333, 0.4061], ["N", 0.5, 0.0, 0.4061], ["N", 0.6667, 0.3333, 0.4061], ["N", 0.8333, 0.6667, 0.4061], ["N", 0.8333, 0.1667, 0.4061], ["Ga", 0.0, 0.5, 0.3656], ["Ga", 0.1667, 0.8333, 0.3656], ["Ga", 0.0, 0.0, 0.3656], ["Ga", 0.1667, 0.3333, 0.3656], ["Ga", 0.3333, 0.6667, 0.3656], ["Ga", 0.3333, 0.1667, 0.3656], ["Ga", 0.5, 0.5, 0.3656], ["Ga", 0.6667, 0.8333, 0.3656], ["Ga", 0.5, 0.0, 0.3656], ["Ga", 0.6667, 0.3333, 0.3656], ["Ga", 0.8333, 0.6667, 0.3656], ["Ga", 0.8333, 0.1667, 0.3656], ["N", 0.1667, 0.6667, 0.3523], ["N", 0.3333, 1.0, 0.3523], ["N", 0.1667, 0.1667, 0.3523], ["N", 0.3333, 0.5, 0.3523], ["N", 0.5, 0.8333, 0.3523], ["N", 0.5, 0.3333, 0.3523], ["N", 0.6667, 0.6667, 0.3523], ["N", 0.8333, 1.0, 0.3523], ["N", 0.6667, 0.1667, 0.3523], ["N", 0.8333, 0.5, 0.3523], ["N", 0.0, 0.8333, 0.3523], ["N", 1.0, 0.3333, 0.3523], ["H", 0.3333, 1.0, 0.3312], ["H", 0.1667, 0.1667, 0.3312], ["H", 0.3333, 0.5, 0.3312], ["H", 0.5, 0.8333, 0.3312], ["H", 0.6667, 0.6667, 0.3312], ["H", 0.6667, 0.1667, 0.3312], ["H", 0.8333, 0.5, 0.3312], ["H", 0.0, 0.8333, 0.3312], ["H", 1.0, 0.3333, 0.3312], ["Ga", 0.998, 0.5034, 0.0026], ["Ga", 0.1525, 0.8279, 0.9996], ["Ga", 0.9919, 0.0028, 0.9981], ["Ga", 0.1566, 0.3299, 0.9974], ["Ga", 0.3269, 0.6635, 0.9997], ["Ga", 0.3257, 0.1646, 0.9996], ["Ga", 0.4893, 0.4954, 0.9993], ["Ga", 0.6572, 0.8337, 0.003], ["Ga", 0.4963, 0.0005, 0.0015], ["Ga", 0.6624, 0.3363, 0.9994], ["Ga", 0.8266, 0.6716, 0.0011], ["Ga", 0.8273, 0.1723, 0.0029], ["N", 0.1638, 0.6685, 0.0136], ["N", 0.3244, 0.9954, 0.0116], ["N", 0.1576, 0.1626, 0.0131], ["N", 0.3254, 0.4969, 0.0129], ["N", 0.4914, 0.831, 0.0142], ["N", 0.4967, 0.3326, 0.0129], ["N", 0.6549, 0.6644, 0.0137], ["N", 0.8267, 0.0026, 0.0131], ["N", 0.6602, 0.1713, 0.0144], ["N", 0.8292, 0.5047, 0.013], ["N", 0.9917, 0.8385, 0.0134], ["N", 0.9979, 0.3372, 0.0143], ["Ga", 0.1672, 0.6674, 0.0539], ["Ga", 0.3316, 0.9996, 0.0531], ["Ga", 0.1651, 0.1661, 0.0532], ["Ga", 0.332, 0.4991, 0.0531], ["Ga", 0.4983, 0.8324, 0.0543], ["Ga", 0.4999, 0.3333, 0.0534], ["Ga", 0.6643, 0.6653, 0.054], ["Ga", 0.8339, 0.0006, 0.0539], ["Ga", 0.6658, 0.1679, 0.0543], ["Ga", 0.8323, 0.5003, 0.0538], ["Ga", 0.9992, 0.8349, 0.0537], ["Ga", 0.0017, 0.3343, 0.0542], ["N", 0.0, 0.5, 0.067], ["N", 0.1667, 0.8333, 0.067], ["N", 0.0, 0.0, 0.067], ["N", 0.1667, 0.3333, 0.067], ["N", 0.3333, 0.6667, 0.067], ["N", 0.3333, 0.1667, 0.067], ["N", 0.5, 0.5, 0.067], ["N", 0.6667, 0.8333, 0.067], ["N", 0.5, 0.0, 0.067], ["N", 0.6667, 0.3333, 0.067], ["N", 0.8333, 0.6667, 0.067], ["N", 0.8333, 0.1667, 0.067], ["Ga", 0.0, 0.5, 0.1075], ["Ga", 0.1667, 0.8333, 0.1075], ["Ga", 0.0, 0.0, 0.1075], ["Ga", 0.1667, 0.3333, 0.1075], ["Ga", 0.3333, 0.6667, 0.1075], ["Ga", 0.3333, 0.1667, 0.1075], ["Ga", 0.5, 0.5, 0.1075], ["Ga", 0.6667, 0.8333, 0.1075], ["Ga", 0.5, 0.0, 0.1075], ["Ga", 0.6667, 0.3333, 0.1075], ["Ga", 0.8333, 0.6667, 0.1075], ["Ga", 0.8333, 0.1667, 0.1075], ["N", 0.1667, 0.6667, 0.1207], ["N", 0.3333, 1.0, 0.1207], ["N", 0.1667, 0.1667, 0.1207], ["N", 0.3333, 0.5, 0.1207], ["N", 0.5, 0.8333, 0.1207], ["N", 0.5, 0.3333, 0.1207], ["N", 0.6667, 0.6667, 0.1207], ["N", 0.8333, 1.0, 0.1207], ["N", 0.6667, 0.1667, 0.1207], ["N", 0.8333, 0.5, 0.1207], ["N", 0.0, 0.8333, 0.1207], ["N", 1.0, 0.3333, 0.1207], ["Ga", 0.1667, 0.6667, 0.1612], ["Ga", 0.3333, 1.0, 0.1612], ["Ga", 0.1667, 0.1667, 0.1612], ["Ga", 0.3333, 0.5, 0.1612], ["Ga", 0.5, 0.8333, 0.1612], ["Ga", 0.5, 0.3333, 0.1612], ["Ga", 0.6667, 0.6667, 0.1612], ["Ga", 0.8333, 1.0, 0.1612], ["Ga", 0.6667, 0.1667, 0.1612], ["Ga", 0.8333, 0.5, 0.1612], ["Ga", 0.0, 0.8333, 0.1612], ["Ga", 1.0, 0.3333, 0.1612], ["N", 0.0, 0.5, 0.1744], ["N", 0.1667, 0.8333, 0.1744], ["N", 0.0, 0.0, 0.1744], ["N", 0.1667, 0.3333, 0.1744], ["N", 0.3333, 0.6667, 0.1744], ["N", 0.3333, 0.1667, 0.1744], ["N", 0.5, 0.5, 0.1744], ["N", 0.6667, 0.8333, 0.1744], ["N", 0.5, 0.0, 0.1744], ["N", 0.6667, 0.3333, 0.1744], ["N", 0.8333, 0.6667, 0.1744], ["N", 0.8333, 0.1667, 0.1744], ["Ga", 0.0, 0.5, 0.2149], ["Ga", 0.1667, 0.8333, 0.2149], ["Ga", 0.0, 0.0, 0.2149], ["Ga", 0.1667, 0.3333, 0.2149], ["Ga", 0.3333, 0.6667, 0.2149], ["Ga", 0.3333, 0.1667, 0.2149], ["Ga", 0.5, 0.5, 0.2149], ["Ga", 0.6667, 0.8333, 0.2149], ["Ga", 0.5, 0.0, 0.2149], ["Ga", 0.6667, 0.3333, 0.2149], ["Ga", 0.8333, 0.6667, 0.2149], ["Ga", 0.8333, 0.1667, 0.2149], ["N", 0.1667, 0.6667, 0.2282], ["N", 0.3333, 1.0, 0.2282], ["N", 0.1667, 0.1667, 0.2282], ["N", 0.3333, 0.5, 0.2282], ["N", 0.5, 0.8333, 0.2282], ["N", 0.5, 0.3333, 0.2282], ["N", 0.6667, 0.6667, 0.2282], ["N", 0.8333, 1.0, 0.2282], ["N", 0.6667, 0.1667, 0.2282], ["N", 0.8333, 0.5, 0.2282], ["N", 0.0, 0.8333, 0.2282], ["N", 1.0, 0.3333, 0.2282], ["H", 0.3333, 1.0, 0.2493], ["H", 0.1667, 0.1667, 0.2493], ["H", 0.3333, 0.5, 0.2493], ["H", 0.5, 0.8333, 0.2493], ["H", 0.6667, 0.6667, 0.2493], ["H", 0.6667, 0.1667, 0.2493], ["H", 0.8333, 0.5, 0.2493], ["H", 0.0, 0.8333, 0.2493], ["H", 1.0, 0.3333, 0.2493], ["Si", 0.7969, 0.8291, 0.9487], ["Si", 0.9211, 0.403, 0.6946], ["O", 0.9831, 0.4998, 0.9623], ["O", 0.2665, 0.7068, 0.6822], ["O", 0.8685, 0.0672, 0.7083], ["Y", 0.9614, 0.1911, 0.9297], ["Si", 0.3765, 0.0595, 0.8683], ["Si", 0.8372, 0.3498, 0.9502], ["O", 0.4273, 0.7861, 0.7446], ["Si", 0.893, 0.5777, 0.887], ["Si", 0.1462, 0.3676, 0.7322], ["O", 0.8965, 0.4547, 0.8693], ["Si", 0.6691, 0.3105, 0.7926], ["Si", 0.8636, 0.3308, 0.6324], ["O", 0.0072, 0.5707, 0.6921], ["O", 0.7721, 0.2567, 0.8045], ["O", 0.3218, 0.3193, 0.9175], ["O", 0.8434, 0.7259, 0.6183], ["O", 0.7174, 0.109, 0.7426], ["O", 0.9005, 0.591, 0.9228], ["O", 0.4503, 0.67, 0.8344], ["Y", 0.1906, 0.666, 0.6406], ["Si", 0.8336, 0.6411, 0.8059], ["Si", 0.9327, 0.0755, 0.6381], ["Si", 0.2772, 0.7275, 0.7593], ["O", 0.3387, 0.6207, 0.6195], ["O", 0.3326, 0.1763, 0.6963], ["O", 0.8184, 0.3601, 0.7203], ["Si", 0.3136, 0.6796, 0.9292], ["O", 0.5815, 0.8572, 0.8717], ["Y", 0.6563, 0.5334, 0.9288], ["O", 0.8848, 0.9105, 0.8674], ["Y", 0.3142, 0.1102, 0.7995], ["N", 0.4615, 0.8317, 0.9203], ["O", 0.7366, 0.5526, 0.8861], ["N", 0.5328, 0.0662, 0.8754], ["O", 0.7807, 0.6901, 0.9645], ["O", 0.8747, 0.094, 0.8341], ["Si", 0.378, 0.0248, 0.6289], ["O", 0.2873, 0.3898, 0.8685], ["Si", 0.0401, 0.6494, 0.9427], ["O", 0.2833, 0.5372, 0.913], ["O", 0.3815, 0.2115, 0.869], ["O", 0.1133, 0.1179, 0.8586], ["O", 0.5518, 0.3567, 0.6689], ["Si", 0.5571, 0.7632, 0.7536], ["Si", 0.7436, 0.7665, 0.6359], ["O", 0.3954, 0.3344, 0.743], ["O", 0.2654, 0.0725, 0.7466], ["Y", 0.9521, 0.2263, 0.7949], ["O", 0.5176, 0.5585, 0.8983], ["Si", 0.3082, 0.3128, 0.9511], ["N", 0.1422, 0.2166, 0.7202], ["O", 0.1617, 0.6274, 0.7365], ["O", 0.6669, 0.644, 0.6595], ["Si", 0.4492, 0.7523, 0.806], ["O", 0.0698, 0.766, 0.9654], ["O", 0.2299, 0.8675, 0.6218], ["Y", 0.0841, 0.5803, 0.8397], ["O", 0.4983, 0.0001, 0.6162], ["O", 0.3003, 0.4934, 0.725], ["O", 0.3866, 0.4763, 0.6609], ["O", 0.4571, 0.8829, 0.8234], ["O", 0.6611, 0.8491, 0.9618], ["Si", 0.3526, 0.4543, 0.8986], ["O", 0.526, 0.2301, 0.809], ["O", 0.9278, 0.1669, 0.8847], ["O", 0.8668, 0.1751, 0.6236], ["N", 0.8937, 0.0281, 0.7666], ["Si", 0.5833, 0.9259, 0.9443], ["O", 0.2963, 0.67, 0.7896], ["N", 0.1737, 0.6982, 0.9209], ["O", 0.7886, 0.6838, 0.8346], ["Si", 0.1644, 0.9024, 0.7423], ["Y", 0.0371, 0.8744, 0.8419], ["O", 0.0157, 0.3728, 0.8303], ["O", 0.8747, 0.3288, 0.9199], ["O", 0.9955, 0.6808, 0.8133], ["Si", 0.2739, 0.2515, 0.8531], ["O", 0.267, 0.9522, 0.8922], ["Si", 0.5389, 0.4998, 0.671], ["N", 0.1546, 0.303, 0.9594], ["Si", 0.9477, 0.0746, 0.8613], ["Si", 0.6779, 0.2253, 0.7321], ["O", 0.4628, 0.4589, 0.9609], ["Si", 0.3548, 0.4802, 0.6278], ["Si", 0.1936, 0.782, 0.8892], ["O", 0.354, 0.1452, 0.6165], ["O", 0.8524, 0.3204, 0.6667], ["Y", 0.811, 0.2458, 0.8522], ["O", 0.5403, 0.5237, 0.7044], ["O", 0.2873, 0.2639, 0.8204], ["O", 0.64, 0.7914, 0.6164], ["O", 0.0235, 0.0572, 0.6153], ["O", 0.7561, 0.7751, 0.9181], ["O", 0.6334, 0.2754, 0.7595], ["O", 0.6934, 0.0267, 0.9194], ["Si", 0.9448, 0.9115, 0.775], ["O", 0.3251, 0.6669, 0.9623], ["O", 0.2382, 0.8502, 0.7655], ["Si", 0.4758, 0.1987, 0.6819], ["O", 0.0664, 0.9754, 0.7991], ["O", 0.8288, 0.7505, 0.7838], ["O", 0.3258, 0.1837, 0.9624], ["O", 0.5233, 0.6038, 0.7544], ["O", 0.8297, 0.9223, 0.6515], ["O", 0.0356, 0.3474, 0.7041], ["Si", 0.5616, 0.9588, 0.8952], ["Si", 0.7975, 0.0178, 0.7389], ["N", 0.006, 0.4802, 0.6227], ["N", 0.0334, 0.7218, 0.8747], ["Y", 0.6856, 0.7124, 0.8695], ["O", 0.4225, 0.0674, 0.6614], ["O", 0.2099, 0.3496, 0.6179], ["O", 0.9318, 0.9757, 0.9586], ["O", 0.4925, 0.4898, 0.6145], ["O", 0.7221, 0.3076, 0.6183], ["O", 0.6821, 0.855, 0.7333], ["O", 0.08, 0.3607, 0.7611], ["O", 0.5422, 0.0077, 0.9655], ["O", 0.7431, 0.4807, 0.796], ["O", 0.1681, 0.8386, 0.7125], ["O", 0.5812, 0.8058, 0.7862], ["Si", 0.4352, 0.7951, 0.8527], ["O", 0.5644, 0.1796, 0.7073], ["Si", 0.1591, 0.6893, 0.7053], ["N", 0.2819, 0.7318, 0.8675], ["Si", 0.2829, 0.1978, 0.7257], ["Si", 0.4442, 0.4899, 0.7308], ["O", 0.0285, 0.1721, 0.6642], ["O", 0.2814, 0.9933, 0.8393], ["Si", 0.016, 0.1802, 0.6965], ["O", 0.0111, 0.8734, 0.7477], ["O", 0.8415, 0.2195, 0.9659], ["O", 0.7043, 0.3661, 0.9601]]}, "definitions": "The barrier for holes is the channel's valence edge less the insulator's, and that for electrons is the insulator's conduction edge less the channel's. By our own rule, the glass's valence edge passes over one filled level for every 20 anions, which in oxides usually puts it 0.2 to 0.7 eV under the highest, and with nitrogen can put it further. Its conduction edge passes over up to as many empty levels that are spread over fewer than ten atoms.", "run_times": ["r²SCAN and HSE06 on the channel's crystal (4 atoms): 11 s on 16 vCPUs (Intel Xeon).", "melt, quench and vibrations of the glass with PET-MAD, 6 runs (112 atoms): 1,981 to 2,638 s each on 4 vCPUs (AMD EPYC).", "r²SCAN relaxation of the glass in the DFT code, 6 runs (112 atoms): 280 to 476 s each on 16 vCPUs (Intel Xeon).", "levels of the glass in the DFT code, once with HSE06 and twice with dielectric-dependent PBE0, 6 runs (112 atoms): 243 to 401 s each on 16 vCPUs (Intel Xeon).", "melt and quench of the insulator on the channel with PET-MAD, 10 runs (303 atoms): 798 to 1,697 s each on 16 vCPUs (AMD EPYC, Intel Xeon).", "r²SCAN relaxation of the stack in the DFT code, 10 runs (393 atoms): 479 to 1,305 s each on 16 vCPUs (Intel Xeon)."]}